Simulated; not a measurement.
{"formula": "Cs4Cd2PbSn", "space_group": "Amm2", "property": "refractive index and optical absorption", "method": {"name": "r²SCAN by independent particles, moved to HSE06's gap, without excitons, local fields, phonons or spin–orbit coupling", "program": "dft", "known_error": "In our tests on 54 crystals with direct gaps over 1.2 eV, it missed the refractive index measured below the gap by 3% on average, while Abbe numbers were about a quarter too high, and absorption near the edge was often only half the measured."}, "notes": ["If p, d or f levels of Pb form a band edge, spin–orbit coupling mixes them, which can brighten a weak or forbidden transition, though not one that parity forbids, and can shrink the spread between polarisations.", "The remaining notes are on the crystal's structure and ground state.", "Without spin–orbit coupling, the gap in r²SCAN of a compound of Pb, Bi or Po can be far wider than the real one, as it is in PbTe and Bi₂Te₃."], "structure": {"cell": {"a": 7.077, "b": 12.129, "c": 8.837}, "sites": [["Cs", "4d", 0, 0.1669, 0], ["Cs", "4e", 0.5, 0.1686, 0.2993], ["Cd", "4c", 0.2522, 0, 0.6533], ["Pb", "2a", 0, 0, 0.4038], ["Sn", "2b", 0.5, 0, 0.8971]], "relaxed_in": "r²SCAN", "starting_structure": "a calculated one from the Open Quantum Materials Database"}, "values": {"refractive_index_at_long_wavelengths": 3.23, "electronic_permittivity": 10.4, "refractive_index_at_589_nm": 3.88, "refractive_index_at_589_nm_by_polarisation": {"along a": 3.99, "along b": 2.7, "along c": 4.74}, "birefringence_at_long_wavelengths": 0.664, "birefringence_at_589_nm": 2.041, "abbe_number": null, "onset_of_direct_absorption_at_1_per_μm_eV": 0.99, "onset_above_band_gap_eV": 0.37, "onset_of_direct_absorption_at_10_per_μm_eV": 1.51, "direct_absorption_at_589_nm_per_μm": 49, "efficiency_of_an_ideal_solar_cell_0.5_μm_thick_by_direct_absorption_percent": 16.9}, "ground_state": {"method": "r²SCAN", "program": "dft", "energy_above_hull_meV_per_atom": 0, "magnetic_order": "none"}, "notes_on_the_results": {"notes": ["Every transition is moved up by 0.17 eV, which makes the least direct gap 0.62 eV, as in HSE06. That is also its band gap.", "The transition across r²SCAN's least direct gap, at Γ, is weak: its Kane energy 2|p|²/m is 0.31 eV, as a mean over polarisations (0.00 along a, 0.92 along b and 0.00 along c). The first transition at that point whose mean Kane energy is 1 eV or more lies 1.03 eV higher.", "Direct absorption that is under 1 per μm, but can still matter in a thick piece, begins at the least direct gap of 0.62 eV.", "Some polarisation reaches 1 per μm at 0.63 eV, and at 1.37 eV all of them do, a spread of 0.74 eV. By axis, it is first reached at 1.36 eV along a, 0.63 eV along b and 1.07 eV along c.", "Up to 8 eV, the mean ε₂, smoothed by 0.1 eV, has peaks of 18 at 2.2 eV and 6.8 at 3.9 eV.", "Light of 589 nm lies above the direct gap, so the index there is the real part of a complex one, which we haven't tested and which can change fast with the wavelength. The mean index doesn't rise from 656 nm to 486, where it is 3.84 and 2.06, so it has no Abbe number.", "Sunlight (AM1.5G) offers 61.5 mA/cm² above the band gap of 0.62 eV, of which a film 500 nm thick on a mirror, with no reflection at its front, absorbs 53.2. With only the radiative loss of a perfect absorber with that gap, a film's efficiency would be 16.9%.", "The onsets share the error of HSE06's gap. In our tests on 27 semiconductors to which it gave under 1 eV, HSE06 missed the measured gap by 0.2 eV on average."]}, "run_times": {"this_property": ["HSE06 single point with band energies (8 atoms, 36 k-points, bands at 3 k-points): 12 s on 16 vCPUs (AMD EPYC).", "r²SCAN single point with independent-particle optics (8 atoms, 105 k-points, 114 bands, k·p interpolation between the k-points): 2.8 min on 4 vCPUs (Intel Xeon).", "r²SCAN single point with independent-particle optics (8 atoms, 105 k-points, 1 k-point for the optics, 13 empty bands): 71 s on 4 vCPUs (Intel Xeon).", "Together these used 19 vCPU-minutes."]}}